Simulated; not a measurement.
{"formula": "CoNiRh2", "space_group": "P4/mmm", "property": "electric field gradients and quadrupole couplings", "method": {"name": "r²SCAN", "program": "our DFT code", "known_error": "In our tests on 74 crystals, none a known magnet or with a U, 83 quadrupole couplings lay typically 10% from the measured ones, but small ones can be far off, and in four salts with nearly degenerate d orbitals Fe's Mössbauer splittings were mostly 1.6 to 3 times too large."}, "notes": ["The gradients are for atoms at rest. Vzz is the tensor's principal value of largest size. A coupling is the size of eQVzz/h, for the isotope's tabulated quadrupole moment Q (Stone, IAEA, INDC(NDS)-0833, 2021).", "The gradient at Ni is less sure than the known error says. In our repeats of gradients over 0.3 × 10²¹ V/m² that passed our other checks, our DFT code's and VASP's sizes differed by over a quarter at 17 of 48 sites of Ni and 12 of 44 of Ir, against 4% of all others.", "The gradients are those of the magnetic state, whose order, uneven filling of the orbitals or slight distortion can give a site a gradient or an asymmetry that the structure's symmetry forbids. Where it makes a site's atoms differ, the largest is given. An NQR line leaves out the hyperfine field of that order, which would split it.", "The remaining notes are on the crystal's structure and ground state.", "r²SCAN puts the magnetic metals Cr, Fe and Co too low in energy beside many of their compounds, so one that has been made can seem unstable, most of all where that element is among its competing phases.", "r²SCAN can give a metal moments that are too large, or that the real one lacks, and can choose the wrong order."], "caution": "Some of these results are doubtful; see the notes after them.", "structure": {"cell": {"a": 3.79, "c": 3.507}, "sites": [["Co", "1a", 0, 0, 0], ["Ni", "1c", 0.5, 0.5, 0], ["Rh", "2e", 0, 0.5, 0.5]], "relaxed_in": "r²SCAN", "starting_structure": "a calculated one from the Alexandria database"}, "values": {"sites": {"Co": {"Vzz_1e21_V_per_m2": 1.84, "asymmetry": 0.0, "Vzz_axis": "along c", "isotope": "59Co", "quadrupole_coupling_size_MHz": 18.7, "highest_NQR_line_MHz": 4.0}, "Ni": {"Vzz_1e21_V_per_m2": -0.39, "asymmetry": 0.0, "isotope": "61Ni", "quadrupole_coupling_size_MHz": 1.54, "highest_NQR_line_MHz": 0.768}, "Rh": {"Vzz_1e21_V_per_m2": 0.88, "asymmetry": 0.79}}}, "ground_state": {"method": "r²SCAN", "program": "our DFT code", "energy_above_hull_meV_per_atom": 16, "magnetic_order": "ferromagnetic"}, "notes_on_the_results": {"notes": ["By Löwdin's projections, Co's d orbitals hold 7.55 electrons, and dxy + dx²−y² − (dxz + dyz)/2 − dz² is +0.10, with z along the axis of Vzz. These counts move charge from anions to cations, so they compare only between sites with like neighbours, and to about 0.03 electron. A positive imbalance makes Vzz more positive, but uneven p orbitals, which aren't counted, often outweigh it.", "At Ni and Rh, a coarser mesh of k-points may change the gradient by up to a quarter, or by 0.04 × 10²¹ V/m² where it is small.", "The remaining notes are on the crystal's structure and ground state.", "The ground state leaves out spin–orbit coupling, which is strong on Rh, and can change or remove the moments, and with them the order and any gap."]}, "run_times": {"this_property": ["Our DFT code, r²SCAN single point with electric field gradients, 2 runs (4 atoms, spin-polarised): 38 s (7,650 k-points) and 89 s (19,404 k-points) on 16 vCPUs (Intel Xeon).", "Our DFT code, r²SCAN single point (4 atoms, 4,312 k-points, spin-polarised): 96 s on 4 vCPUs (Intel Xeon).", "Together these used 40 vCPU-minutes."]}}